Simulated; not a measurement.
{"material": "amorphous Co₈₁Ta₁₉", "nominal_atomic_percent": {"Co": 81.0, "Ta": 19.0}, "how_its_cells_were_made": "The learned potential PET-OMat-S 1.0 cooled 4 melts of about 100 atoms (starting temperature 1800 to 2100 K) at 14 to 49 K/ps, with its pressure corrected to DFT's, to 45% of their starting temperature, and then to 300 K in a few ps. VASP, in r²SCAN at one k-point, with collinear spin from a ferromagnetic start, then relaxed each glass's atoms and volume at 0 K. So fast a quench leaves more disorder than a real glass has, and the composition may really crystallise or unmix.", "cell": "Number 3 of 4. One cell's values scatter about the glass's.", "atoms_in_the_cell": {"Co": 81, "Ta": 19}, "structure": {"method": "A learned potential's quench, relaxed in r²SCAN by VASP.", "cubic_cell_side_angstrom": 10.677, "positions_angstrom": {"Co": [[9.38, 8.7, 3.86], [4.86, 4.86, 2.58], [1.78, 0.48, 10.34], [0.66, 9.12, 10.16], [3.48, 8.69, 8.03], [8.9, 3.97, 7.85], [5.6, 2.99, 4.12], [4.54, 4.92, 8.1], [5.65, 6.93, 3.44], [5.27, 1.83, 10.55], [1.37, 1.1, 5.94], [5.29, 8.51, 9.71], [2.77, 5.05, 1.01], [5.69, 9.5, 7.04], [2.05, 1.75, 8.31], [0.3, 2.98, 7.43], [2.83, 6.32, 6.95], [5.21, 3.17, 6.61], [4.16, 0.44, 3.93], [9.93, 6.26, 3.47], [1.72, 10.13, 8.28], [8.07, 5.77, 9.43], [1.37, 8.03, 3.58], [0.41, 4.09, 0.9], [3.09, 9.09, 10.41], [6.17, 7.26, 5.77], [6.95, 5.29, 7.0], [5.94, 1.31, 7.91], [9.44, 5.99, 0.82], [3.53, 0.49, 1.19], [10.67, 3.22, 3.29], [8.25, 0.03, 4.38], [6.94, 4.86, 3.91], [3.24, 6.46, 3.11], [2.06, 10.08, 4.33], [0.63, 5.19, 6.95], [2.24, 7.64, 1.26], [3.42, 6.68, 9.59], [1.67, 9.02, 6.33], [1.04, 5.84, 2.36], [1.25, 1.97, 1.51], [2.8, 2.56, 10.55], [6.08, 0.77, 2.65], [9.99, 8.96, 7.76], [8.31, 8.63, 5.99], [2.08, 1.61, 3.56], [9.19, 6.42, 7.38], [7.46, 2.83, 6.33], [9.68, 1.89, 5.72], [7.62, 1.46, 0.13], [0.96, 6.4, 10.66], [8.43, 1.83, 8.62], [5.0, 7.09, 7.6], [10.34, 5.07, 9.26], [6.0, 1.02, 5.39], [9.05, 10.05, 9.63], [10.27, 0.21, 0.73], [1.6, 10.03, 1.84], [2.34, 4.05, 3.2], [10.3, 10.08, 5.65], [4.69, 4.33, 10.67], [8.11, 6.65, 4.84], [7.99, 7.3, 2.58], [5.59, 10.26, 0.63], [2.77, 3.84, 6.8], [9.65, 7.53, 9.64], [4.53, 6.82, 0.99], [6.68, 3.12, 1.62], [3.52, 2.46, 5.09], [6.79, 10.4, 9.34], [8.67, 3.8, 10.64], [6.14, 8.37, 1.71], [9.33, 2.21, 1.55], [1.14, 3.35, 5.22], [4.17, 0.15, 9.16], [5.86, 6.2, 9.56], [10.46, 0.64, 7.77], [7.73, 8.03, 0.14], [4.12, 2.65, 8.6], [8.83, 4.45, 2.45], [1.8, 5.68, 4.86]], "Ta": [[8.03, 2.32, 3.75], [3.74, 8.1, 5.32], [4.49, 5.22, 5.21], [9.35, 4.53, 5.36], [10.6, 2.25, 9.85], [3.72, 0.3, 6.55], [4.1, 2.64, 2.12], [6.58, 3.58, 9.12], [6.27, 9.34, 4.39], [10.5, 0.49, 3.34], [7.41, 8.02, 8.23], [1.15, 7.33, 8.36], [6.85, 5.54, 1.11], [10.31, 8.28, 1.58], [7.99, 0.17, 6.9], [8.1, 10.15, 1.83], [3.91, 9.04, 2.57], [10.66, 7.32, 5.62], [2.12, 4.5, 9.13]]}}, "density": {"method": "The volume that VASP's r²SCAN gave after the learned potential's quench.", "known_error": "Against 31 measured amorphous metals it was 3% high on average, and its root-mean-square error in a change was 9%.", "g_per_cm3": 11.2}}